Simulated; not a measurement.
{"material": "amorphous SiO₂/largely crystalline HfO₂ with an oxide layer of 50% Yb and 50% Zr, at 3.6×10¹⁴ cations/cm²", "family": "thinner and thicker dipole layers between amorphous silica and largely crystalline hafnia", "design": {"dopant": "Zr", "codopant": "Yb", "share": 50, "cations": 4}, "added_cations_1e14_per_cm2": {"Yb": 1.81, "Zr": 1.81}, "method": "Learned potentials made this structure. NEP89 quenched the two films, and PET-MAD relaxed them, and then, with every mass set to 25 u, melted the middle of the stack at 5000 K, held it at 3200 K for 4.5 ps, cooled it to 1400 K in 9 ps and then to 100 K, and relaxed it. r²SCAN in VASP at 420 eV (PAW, Γ point, dipole correction) then relaxed it for up to 12 steps, towards 0.12 eV/Å. Atoms tagged 0 stayed where the potentials put them, and those tagged 2 moved as one body. A threshold shift is the vacuum step of a blank, which is the same stack with a layer of HfO₂, less this stack's. The learned potential is poor for open 4f shells, so it melted Lu in place of Yb, and only the DFT relaxation tells the two apart. There Yb is trivalent, with its 4f electrons held in the core, so their levels are left out of the gap. Our DFT code has no PAW file of Eu, Gd or Yb with 4f in the core, so VASP calculated these cells. The undoped ones are our DFT code's. The blank's layer has as many cations as this one. What HSE06 adds to the blank is taken from a blank with eight. No cell was tested for whether bonds still join the silica to the hafnia.", "check_against_measurements": "At this dose the method failed its check. With La, Al and Y, mean shifts from the blank were 0.165 V off, where predicting no shift gives 0.166, though the three came out in the measured order. From the stack with no layer, which wasn't the check's zero, they were 0.05 V off. The measured values were interpolated or scaled from other doses, and the other elements and quantities are unchecked at this one. No measured shift was compared for Yb. No measured shift was compared for Zr.", "limits": "There is no silicon channel, gate metal or fixed charge, and the layer was put at the interface by hand. The potentials have no explicit long-range electrostatics. PET-MAD's energies favour large dipoles more than r²SCAN's do, so it probably exaggerates differences between layers. The slab's free faces can set its gap. The melt's height is fixed by an assumed volume for each oxide, which the added thickness mostly repeats.", "note": "This is one small glass. Its step scatters from glass to glass by 0.6 to 1.2 V, depending on the layer, so only the mean of many is a prediction. A state's shares are of its weight inside VASP's PAW spheres, and another division would give other shares.", "zero_of_the_shifts": "The blank only adds HfO₂ to HfO₂, which should shift nothing, yet its vacuum step lies 0.21 ± 0.05 V from that of the stack with no layer, for an unknown cause. So the zero of these shifts is unsure by about that much, and those from the blank were mostly more negative than the measured ones. This layer's mean shift is negative from the blank and positive from the stack with no layer, so the calculation doesn't show which way it moves a threshold.", "threshold_shift_of_all_cells_V": {"mean": -0.121, "standard_error": 0.069, "cells": 128, "mean_from_the_stack_with_no_layer": 0.092}, "r2SCAN": {"vacuum_step_hafnia_less_silica_eV": -1.875, "slab_gap_eV": 4.144, "highest_filled_state_shares": {"Si": 0.01, "O": 0.92, "Hf": 0.04, "Zr": 0.0, "Yb": 0.04}, "lowest_empty_state_shares": {"Si": 0.0, "O": 0.14, "Hf": 0.85, "Zr": 0.0, "Yb": 0.0}, "threshold_shift_V": 0.474, "largest_force_left_eV_per_angstrom": 0.101, "dopants": {"Yb": {"effective_coordination_number": 4.46, "oxygen_bond_angstrom": 2.161, "share_of_its_oxygens_on_Si": 0.9, "share_of_its_oxygens_on_Hf": 0.3}, "Zr": {"effective_coordination_number": 4.9, "oxygen_bond_angstrom": 2.062, "share_of_its_oxygens_on_Si": 0.91, "share_of_its_oxygens_on_Hf": 0.36}}, "Si_O_Si_bridges": 38, "oxygens_on_one_Si": 20, "O_O_bonds": 0}, "structure_from_the_learned_potentials": {"cell_angstrom": [10.5, 10.5, 28.0], "elements": "Si O O Si Si Si Si O O Si Si O Si O O O O O O Si O O Si O O O O Si O Si O Si O O O O O O Si O O O Si O Si O Si Si O Si O Si Si O O Si O O O O O O O Si O Si O O O O O O O O O Hf Hf Hf O O O Hf O Hf O Hf O Hf Hf Hf O O O Hf O O Hf Hf O O Hf Hf O O O Hf O O Hf O O Hf O O O O O Hf Hf O O Hf O O Hf O O Hf Hf O O O O O O O O O O O Hf O O O O Zr Zr O O Yb O O O Yb O", "tags": "00011000001101010111011001100101111101110100111110001101111001001010101012121222221222212211211211212121112211121121212211221222211121121121112211111111111", "positions_angstrom": [[0.76, 0.581, 5.952], [4.452, 4.374, 8.118], [8.65, 3.185, 6.841], [0.862, 6.514, 12.27], [9.628, 5.462, 10.219], [4.683, 7.5, 6.651], [5.706, 1.906, 6.044], [0.191, 9.733, 6.659], [2.17, 0.05, 5.299], [8.631, 1.666, 6.252], [6.813, 6.124, 10.683], [3.438, 6.104, 9.845], [9.533, 9.768, 7.801], [9.986, 1.166, 15.131], [4.379, 6.017, 6.039], [0.246, 5.29, 11.37], [1.183, 1.844, 6.877], [1.356, 1.888, 10.789], [8.228, 5.423, 10.989], [10.251, 10.298, 14.243], [5.341, 3.475, 5.78], [5.592, 10.41, 9.681], [5.377, 6.555, 15.347], [3.704, 10.429, 7.554], [3.813, 7.754, 8.007], [3.959, 0.298, 11.991], [9.975, 6.902, 9.504], [9.352, 4.511, 7.445], [2.787, 3.875, 6.141], [3.122, 3.004, 15.693], [4.206, 8.718, 5.661], [7.783, 4.442, 15.594], [10.198, 9.573, 9.326], [9.119, 5.32, 16.093], [7.316, 3.385, 16.79], [2.278, 1.618, 15.585], [7.197, 1.58, 5.502], [6.451, 7.079, 11.917], [4.286, 4.76, 9.71], [8.163, 3.709, 14.262], [8.646, 0.603, 7.494], [5.722, 4.955, 10.42], [1.56, 3.396, 7.089], [2.054, 3.38, 8.634], [3.377, 7.676, 9.553], [3.807, 3.185, 14.205], [0.317, 8.212, 10.004], [2.559, 2.542, 9.909], [4.235, 8.515, 10.63], [7.62, 7.162, 7.8], [9.89, 1.242, 5.259], [4.726, 0.668, 8.585], [4.984, 9.894, 11.141], [3.496, 3.662, 10.657], [8.622, 8.436, 7.797], [0.499, 1.991, 12.205], [7.014, 6.93, 9.28], [3.593, 1.425, 9.46], [2.455, 6.226, 12.244], [9.582, 4.357, 9.041], [0.354, 4.46, 6.81], [0.361, 7.958, 11.656], [4.675, 0.869, 5.325], [4.265, 4.461, 6.494], [1.532, 2.989, 13.021], [3.661, 10.243, 5.929], [1.85, 8.181, 9.555], [8.454, 5.859, 7.216], [0.676, 6.167, 13.887], [5.608, 1.663, 7.661], [0.852, 0.46, 13.085], [6.298, 7.531, 6.913], [2.522, 5.344, 18.267], [6.552, 1.58, 22.739], [5.05, 6.984, 16.919], [5.114, 1.579, 21.213], [6.125, 1.575, 16.83], [10.37, 5.074, 21.209], [6.226, 10.328, 20.926], [8.997, 5.073, 22.677], [3.7, 6.834, 20.734], [10.364, 1.579, 21.21], [9.969, 10.299, 17.268], [5.112, 8.58, 21.219], [3.698, 10.332, 20.731], [7.7, 10.328, 22.311], [8.959, 3.319, 20.726], [3.905, 6.761, 18.613], [7.702, 6.827, 22.311], [7.703, 3.324, 22.309], [7.39, 10.428, 16.957], [4.074, 6.052, 14.568], [3.741, 8.584, 22.691], [0.78, 4.809, 17.333], [8.26, 7.707, 16.63], [8.952, 6.829, 20.727], [3.694, 10.189, 18.571], [8.582, 0.037, 18.676], [1.3, 8.579, 22.738], [7.675, 5.27, 18.702], [2.45, 6.829, 22.316], [8.535, 3.448, 18.589], [6.235, 3.327, 20.918], [10.033, 1.572, 19.061], [0.488, 6.858, 16.913], [3.613, 3.465, 18.674], [0.986, 3.327, 20.918], [6.558, 5.075, 22.739], [0.547, 1.52, 17.014], [4.527, 1.593, 19.012], [2.082, 4.313, 15.68], [2.451, 3.327, 22.312], [0.323, 9.002, 15.123], [1.921, 0.123, 17.769], [0.979, 6.829, 20.925], [5.007, 8.574, 19.046], [0.977, 10.33, 20.925], [8.782, 6.858, 18.528], [2.447, 10.33, 22.315], [8.993, 8.579, 22.682], [8.773, 9.954, 13.634], [6.429, 8.709, 17.189], [3.742, 1.579, 22.687], [3.708, 3.325, 20.73], [9.693, 7.06, 15.173], [6.227, 6.83, 20.928], [1.306, 5.076, 22.738], [10.364, 8.58, 21.211], [5.118, 5.076, 21.214], [2.61, 8.293, 18.253], [6.322, 1.448, 14.962], [10.251, 8.446, 19.063], [8.949, 10.33, 20.724], [4.88, 5.012, 19.125], [9.96, 3.226, 17.109], [6.553, 8.578, 22.741], [1.831, 2.954, 17.928], [7.607, 8.589, 18.851], [1.3, 1.582, 22.74], [4.342, 3.009, 16.779], [0.842, 8.816, 17.441], [10.193, 5.114, 19.018], [3.746, 5.078, 22.683], [8.992, 1.574, 22.684], [6.305, 9.789, 12.069], [7.16, 8.418, 13.213], [2.643, 4.927, 13.704], [7.413, 1.728, 18.69], [8.671, 7.21, 13.58], [2.94, 1.32, 13.426], [6.023, 8.031, 14.918], [4.903, 10.256, 17.007], [6.538, 5.462, 15.36], [8.146, 1.72, 13.864], [9.444, 2.112, 12.18]]}, "structure_after_r2SCAN": {"cell_angstrom": [10.5, 10.5, 28.0], "elements": "Si O O Si Si Si Si O O Si Si O Si O O O O O O Si O O Si O O O O Si O Si O Si O O O O O O Si O O O Si O Si O Si Si O Si O Si Si O O Si O O O O O O O Si O Si O O O O O O O O O Hf Hf Hf O O O Hf O Hf O Hf O Hf Hf Hf O O O Hf O O Hf Hf O O Hf Hf O O O Hf O O Hf O O Hf O O O O O Hf Hf O O Hf O O Hf O O Hf Hf O O O O O O O O O O O Hf O O O O Zr Zr O O Yb O O O Yb O", "tags": "00011000001101010111011001100101111101110100111110001101111001001010101012121222221222212211211211212121112211121121212211221222211121121121112211111111111", "positions_angstrom": [[0.76, 0.581, 5.952], [4.452, 4.374, 8.118], [8.65, 3.185, 6.841], [0.945, 6.5, 12.237], [9.662, 5.46, 10.218], [4.683, 7.5, 6.651], [5.706, 1.906, 6.044], [0.191, 9.733, 6.659], [2.17, 0.05, 5.299], [8.631, 1.666, 6.252], [6.844, 6.113, 10.683], [3.351, 6.082, 9.781], [9.533, 9.768, 7.801], [10.161, 1.127, 15.062], [4.379, 6.017, 6.039], [0.29, 5.282, 11.362], [1.183, 1.844, 6.877], [1.465, 1.816, 10.776], [8.252, 5.39, 10.974], [10.405, 10.258, 14.184], [5.341, 3.475, 5.78], [5.622, 10.339, 9.604], [5.556, 6.475, 15.243], [3.704, 10.429, 7.554], [3.813, 7.754, 8.007], [4.11, 0.182, 11.952], [10.026, 6.904, 9.514], [9.352, 4.511, 7.445], [2.787, 3.875, 6.141], [3.336, 2.952, 15.561], [4.206, 8.718, 5.661], [7.959, 4.348, 15.464], [10.191, 9.575, 9.331], [9.302, 5.226, 15.922], [7.528, 3.286, 16.672], [2.482, 1.568, 15.472], [7.197, 1.58, 5.502], [6.527, 7.038, 11.954], [4.27, 4.783, 9.694], [8.296, 3.592, 14.131], [8.646, 0.603, 7.494], [5.697, 5.005, 10.411], [1.56, 3.396, 7.089], [2.054, 3.38, 8.634], [3.385, 7.666, 9.546], [3.972, 3.131, 14.054], [0.352, 8.232, 10.006], [2.601, 2.553, 9.894], [4.35, 8.403, 10.614], [7.62, 7.162, 7.8], [9.89, 1.242, 5.259], [4.726, 0.668, 8.585], [5.117, 9.787, 11.075], [3.499, 3.688, 10.666], [8.622, 8.436, 7.797], [0.603, 1.949, 12.17], [7.048, 6.94, 9.295], [3.673, 1.463, 9.488], [2.545, 6.227, 12.174], [9.582, 4.357, 9.041], [0.354, 4.46, 6.81], [0.43, 7.952, 11.657], [4.675, 0.869, 5.325], [4.265, 4.461, 6.494], [1.614, 2.969, 12.979], [3.661, 10.243, 5.929], [1.895, 8.267, 9.583], [8.454, 5.859, 7.216], [0.828, 6.12, 13.854], [5.608, 1.663, 7.661], [0.98, 0.418, 13.014], [6.298, 7.531, 6.913], [2.74, 5.281, 18.116], [6.754, 1.511, 22.589], [5.248, 6.897, 16.82], [5.316, 1.51, 21.064], [6.33, 1.479, 16.742], [10.572, 5.006, 21.059], [6.429, 10.259, 20.777], [9.199, 5.004, 22.528], [3.903, 6.766, 20.584], [10.566, 1.51, 21.061], [10.188, 10.236, 17.158], [5.314, 8.512, 21.069], [3.901, 10.263, 20.581], [7.902, 10.259, 22.162], [9.161, 3.25, 20.576], [4.096, 6.692, 18.485], [7.904, 6.758, 22.162], [7.905, 3.255, 22.16], [7.588, 10.329, 16.848], [4.241, 6.001, 14.461], [3.943, 8.515, 22.541], [0.991, 4.746, 17.212], [8.433, 7.606, 16.532], [9.155, 6.76, 20.577], [3.895, 10.112, 18.431], [8.795, -0.057, 18.542], [1.502, 8.51, 22.589], [7.922, 5.186, 18.558], [2.652, 6.76, 22.166], [8.756, 3.358, 18.451], [6.438, 3.258, 20.768], [10.241, 1.505, 18.931], [0.623, 6.794, 16.833], [3.826, 3.406, 18.532], [1.188, 3.258, 20.768], [6.76, 5.006, 22.589], [0.762, 1.463, 16.903], [4.747, 1.524, 18.864], [2.29, 4.252, 15.577], [2.654, 3.258, 22.163], [0.489, 8.947, 15.035], [2.13, 0.054, 17.631], [1.181, 6.76, 20.776], [5.204, 8.503, 18.919], [1.179, 10.261, 20.775], [9.01, 6.782, 18.406], [2.65, 10.261, 22.165], [9.195, 8.51, 22.532], [8.917, 9.931, 13.582], [6.626, 8.622, 17.096], [3.945, 1.51, 22.538], [3.91, 3.256, 20.58], [9.849, 6.991, 15.089], [6.43, 6.761, 20.778], [1.508, 5.007, 22.589], [10.566, 8.511, 21.061], [5.321, 5.007, 21.065], [2.826, 8.234, 18.094], [6.459, 1.346, 14.872], [10.46, 8.395, 18.938], [9.151, 10.261, 20.575], [5.076, 4.952, 18.997], [10.188, 3.169, 16.998], [6.755, 8.509, 22.592], [2.045, 2.901, 17.816], [7.819, 8.511, 18.739], [1.502, 1.513, 22.59], [4.553, 2.938, 16.648], [1.049, 8.758, 17.318], [10.421, 5.049, 18.896], [3.948, 5.009, 22.534], [9.195, 1.505, 22.534], [6.485, 9.73, 11.946], [7.327, 8.396, 13.16], [2.782, 4.888, 13.589], [7.639, 1.637, 18.567], [8.845, 7.193, 13.494], [3.067, 1.269, 13.303], [6.203, 7.964, 14.849], [5.11, 10.171, 16.894], [6.712, 5.373, 15.243], [8.213, 1.631, 13.671], [9.552, 2.038, 12.067]]}, "run_times": ["melt and quench of 2 cells with the learned potential PET-MAD, 64 runs (155 atoms): 2,494 to 3,785 s each on 4 vCPUs (AMD EPYC, Intel Xeon).", "r²SCAN relaxation in VASP, 128 runs (155 atoms): 905 to 5,719 s each on 16 vCPUs (AMD EPYC, Intel Xeon).", "HSE06 single point in VASP, 4 runs (155 atoms): 1,157 to 1,692 s each on 16 vCPUs (AMD EPYC, Intel Xeon)."]}